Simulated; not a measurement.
{"formula": "Sr2CuO2Br", "space_group": "R-3m", "property": "phonon spectrum", "method": {"name": "harmonic phonons by finite displacements in r²SCAN", "program": "The DFT code for the forces and phonopy 4.13 for the interpolation, with our own scripts for the force constants and sums", "known_error": "In our tests of r²SCAN on insulators without moments, the highest optical frequency at Γ, without any longitudinal shift, was typically 1.3% from the measured one (91 crystals) and the entropy at 298 K 1.2% (62), with nine in ten within about 6 and 4%, but one soft polar mode was 30% too low."}, "notes": ["The force constants are from frozen waves at 8 distinct wavevectors, on a superlattice that is at least 16 Å across.", "The LO–TO splitting is from Born charges and ε∞ found by perturbation theory with r²SCAN.", "The optical frequencies at Γ are without the shift of the longitudinal modes.", "The sums over the modes are given whether or not the crystal survives to each temperature, and leave out anharmonicity and thermal expansion.", "An instability between the calculated wavevectors could be missed, as could a weak one to a uniform strain.", "The Debye temperature is that of a Debye spectrum with the same mean frequency, and can lie far from the usual one, which rests on the sound waves.", "The dispersion's lines are in the reciprocal axes of the conventional cell, and run from Γ up to the wave that doubles the primitive cell. A point with * is interpolated, which is least sure for the lowest branches, and can make a real mode imaginary. At ζ = 0 the longitudinal modes have their shift for that direction.", "Wavevectors q are in the reciprocal axes of the conventional cell.", "The remaining notes are on the crystal's structure and ground state.", "r²SCAN puts Cu's and Ag's filled d levels too high, so such a compound's gap is typically 0.8 to 1.5 eV too narrow, and can close."], "values": {"has_imaginary_modes": false, "highest_frequency_cm-1": 693, "optical_frequencies_at_gamma_cm-1": [58, 58, 80, 80, 129, 136, 136, 146, 165, 315, 315, 349, 349, 621, 646], "highest_longitudinal_frequency_at_gamma_cm-1": 693, "frequencies_at_zone_boundary_cm-1": {"q = (0, 0, 3/2)": [31, 31, 39, 39, 69, 85, 85, 86, 136, 136, 171, 210, 314, 314, 349, 349, 621, 693], "q = (0, 1/2, 1)": [53, 64, 85, 93, 95, 99, 111, 117, 129, 138, 194, 201, 302, 339, 366, 386, 584, 626], "q = (1/2, 0, 1/2)": [69, 72, 76, 76, 98, 106, 115, 120, 129, 138, 188, 201, 302, 339, 360, 390, 583, 628]}, "dispersion_cm-1": {"(ζ, 0, 0)": {"ζ = 0": [0, 0, 0, 58, 58, 80, 85, 129, 136, 146, 154, 165, 315, 315, 349, 410, 621, 646], "ζ = 3/8*": [63, 69, 74, 76, 96, 104, 113, 121, 128, 138, 181, 188, 304, 340, 358, 395, 587, 630], "ζ = 3/4": [47, 49, 73, 74, 85, 98, 113, 126, 128, 137, 157, 170, 309, 344, 358, 389, 595, 644], "ζ = 9/8*": [39, 42, 47, 65, 65, 86, 95, 105, 136, 138, 156, 187, 313, 333, 347, 379, 609, 667], "ζ = 3/2": [53, 64, 85, 93, 95, 99, 111, 117, 129, 138, 194, 201, 302, 339, 366, 386, 584, 626]}, "(ζ, ζ, 0)": {"ζ = 0": [0, 0, 0, 58, 58, 80, 85, 129, 136, 146, 154, 165, 315, 315, 349, 410, 621, 646], "ζ = 1/6*": [48, 67, 76, 86, 94, 100, 105, 119, 127, 140, 165, 171, 310, 340, 354, 399, 594, 634], "ζ = 1/4": [67, 68, 91, 97, 106, 109, 112, 117, 135, 144, 180, 184, 311, 331, 366, 386, 583, 627], "ζ = 1/3*": [69, 70, 100, 103, 106, 109, 114, 115, 148, 159, 176, 185, 319, 320, 375, 375, 580, 625], "ζ = 1/2": [53, 64, 85, 93, 95, 99, 111, 117, 129, 138, 194, 201, 302, 339, 366, 386, 584, 626]}, "(0, 0, ζ)": {"ζ = 0": [0, 0, 0, 58, 58, 80, 80, 136, 136, 137, 146, 213, 315, 315, 349, 349, 621, 693], "ζ = 3/8*": [9, 9, 20, 56, 56, 81, 81, 127, 136, 136, 154, 213, 315, 315, 349, 349, 621, 693], "ζ = 3/4*": [17, 17, 40, 50, 50, 83, 83, 112, 136, 136, 163, 212, 315, 315, 349, 349, 621, 693], "ζ = 9/8*": [26, 26, 44, 44, 58, 84, 84, 96, 136, 136, 169, 210, 314, 314, 349, 349, 621, 693], "ζ = 3/2": [31, 31, 39, 39, 69, 85, 85, 86, 136, 136, 171, 210, 314, 314, 349, 349, 621, 693]}}, "density_of_states": {"bin_width_cm-1": 40, "percent_of_modes": [1, 16, 26, 14, 10, 0, 0, 6, 8, 9, 0, 0, 0, 0, 5, 5, 1, 0]}, "mean_frequency_cm-1": 219, "mean_frequency_by_element_cm-1": {"Sr": 130, "Cu": 171, "O": 395, "Br": 95}, "debye_temperature_of_the_mean_frequency_K": 421, "widest_gap_cm-1": 170, "branch_groups": [{"branches": 12, "range_cm-1": [0, 213], "kinetic_energy_percent": {"Sr": 47, "Br": 25, "Cu": 22}}, {"branches": 4, "range_cm-1": [302, 410], "kinetic_energy_percent": {"O": 91}}, {"branches": 2, "range_cm-1": [580, 693], "kinetic_energy_percent": {"O": 84, "Cu": 15}}], "zero_point_energy_meV_per_atom": 40.8, "vibrational_free_energy_meV_per_atom": {"50 K": 40, "100 K": 36, "200 K": 17, "298 K": -12, "600 K": -141, "1000 K": -371}, "vibrational_entropy_J_per_K_mol_atoms": {"50 K": 4.3, "100 K": 12.1, "200 K": 24.0, "298 K": 32.4, "600 K": 48.6, "1000 K": 61.1}, "isochoric_heat_capacity_J_per_K_mol_atoms": {"50 K": 8.1, "100 K": 14.3, "200 K": 19.7, "298 K": 22.0, "600 K": 24.1, "1000 K": 24.6}, "isochoric_specific_heat_at_298_K_J_per_g_K": 0.376, "mean_on_site_force_constant_N_per_m": {"Sr": 112, "Cu": 209, "O": 170, "Br": 45}, "rms_displacement_along_one_axis_at_298_K_Å": {"Sr": 0.105, "Cu": 0.112, "O": 0.109, "Br": 0.118}, "rms_displacement_along_one_axis_at_0_K_Å": {"Sr": 0.044, "Cu": 0.049, "O": 0.061, "Br": 0.049}, "rms_displacement_by_axis_at_298_K_Å": {"Sr": {"c": 0.118, "perpendicular to c": 0.097}, "Cu": {"c": 0.097, "perpendicular to c": 0.119}, "O": {"c": 0.102, "perpendicular to c": 0.112}, "Br": {"c": 0.108, "perpendicular to c": 0.123}}}, "structure": {"cell": {"a": 4.043, "c": 28.322}, "sites": [["Sr", "6c", 0, 0, 0.2475], ["Cu", "3a", 0, 0, 0], ["O", "6c", 0, 0, 0.0633], ["Br", "3b", 0, 0, 0.5]], "relaxed_in": "r²SCAN", "starting_structure": "a measured one from the Crystallography Open Database"}, "ground_state": {"method": "r²SCAN", "program": "dft", "energy_above_hull_meV_per_atom": 0, "magnetic_order": "none"}, "notes_on_the_results": {"notes": ["The zone's boundary is listed only where a wave doubles the cell. The softest mode there has 54% of its kinetic energy on Sr and 36% on Br, and moves the atoms mostly perpendicular to c. Br moves furthest."]}, "run_times": {"this_property": ["r²SCAN single point, 26 runs: from 7 s (6 atoms, 128 k-points) to 29 s (12 atoms, 64 k-points) on 4 vCPUs (AMD EPYC), summing to 8.4 min.", "r²SCAN single point, 23 runs (24 atoms, 32 k-points): 11 to 18 s each on 16 vCPUs (AMD EPYC), summing to 5.6 min.", "r²SCAN DFPT permittivity and Born charges with their ground state (6 atoms, 121 k-points, further k-points of its own for the field's response): 17 s on 4 vCPUs (AMD EPYC).", "phonopy, phonon spectrum and thermal properties from given force constants (6 atoms): 3 s on 4 vCPUs (Intel Xeon).", "phonopy, phonon density of states from given force constants (6 atoms): 3 s on 4 vCPUs (Intel Xeon).", "phonopy, phonon dispersion from given force constants (6 atoms): 1 s on 4 vCPUs (Intel Xeon).", "Together these used 2.1 vCPU-hours."]}}